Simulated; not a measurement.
{"material": "amorphous Sc₀.₇Ga₀.₃O₁.₅ on InGaAs₂", "family": "amorphous insulators on silicon, germanium and other cubic channels", "design": {"channel": "InGaAs2", "host": "Sc", "guest": "Ga", "share": 0.3, "nitrogen": 0}, "what": "one cell of amorphous Sc₀.₇Ga₀.₃O₁.₅", "formula": "Ga13Sc31O66", "method": "Quenched from the melt with the learned potential PET-MAD, which also gave the vibrations, and relaxed with its cell in r²SCAN (our DFT code). The gap with vibrations is from one snapshot, so its difference from the gap at rest is noisy. A gap is at Γ. It passes over one filled level for every 20 anions, and up to as many empty ones that are spread over fewer than ten atoms. Our DFT code is version 0.2.0, and VASP is version 6.6.1, in our patched build r10. PET-MAD gives forces in two ways, as the gradient of its energy and by a quicker direct prediction, which needn't agree with it. This cell was quenched with the gradient, and the glasses in the method's own check against measurements with the direct forces. The optical permittivity is from r²SCAN in VASP.", "check_against_measurements": {"summary": "This method failed its check, against internal photoemission from one group on 12 channels and photoemission from seven groups on silicon. Between channels, a change in the insulator's conduction edge over the channel's valence edge was 0.68 eV off (root mean square), where 0.5 was allowed and predicting no change gives 0.70. A change of insulator was 0.69 eV off for electrons, against 0.64, and 0.87 for holes, against 0.92. Without silica, both were about twice as far off as predicting no change. Against internal photoemission, the conduction edges of insulators other than silica lay 0.5 eV too low on silicon, on average, and 0.5 eV too high on germanium. Barriers for holes were 0.7 eV too high on average, and Al₂O₃'s and HfO₂'s on silicon 0.9 to 2.3 eV too high. Nine of the alloy channels weren't compared, SiGe among them. The channel's gap, which the barrier for electrons subtracts, is unchecked, as are the density, the permittivity and the bonds.", "properties": {}}, "caveats": ["By our own rule, a cell is partly crystallised if its cations' strongest Bragg peak is over half a perfect crystal's. Glassy ones have 0.15 to 0.4 of it, and some lie between.", "The hybrid's gaps of these glasses can miss those of real films by about 2 eV either way. Silica's is 9.9 eV against a measured 8.9 (Afanas'ev and Stesmans, 2000)."], "quench_ps": 13.8, "partly_crystallised": false, "density_g_cm3": 4.14, "optical_permittivity_zz": 3.99, "gap_ev": {"r2scan": 4.16, "hse06": 5.257, "dielectric_dependent_pbe0": 6.006, "dielectric_dependent_pbe0_with_vibrations": 5.688}, "cations": {"Ga": {"anions_around": 4.538, "median_bond_angstrom": 1.884}, "Sc": {"anions_around": 5.839, "median_bond_angstrom": 2.11}}, "largest_force_left_ev_angstrom": 0.217, "structure_from_learned_potential": {"lattice_angstrom": [[11.093, 0.0, 0.0], [0.0, 11.093, 0.0], [0.0, 0.0, 11.093]], "sites_fractional": [["O", 0.0648, 0.1818, 0.3151], ["O", 0.0349, 0.7034, 0.1852], ["O", 0.132, 0.4362, 0.2309], ["Sc", 0.6333, 0.7471, 0.53], ["O", 0.4768, 0.8446, 0.4698], ["Ga", 0.6858, 0.9236, 0.3172], ["O", 0.958, 0.9046, 0.1018], ["O", 0.7464, 0.6712, 0.6655], ["O", 0.3175, 0.0836, 0.8779], ["Sc", 0.2149, 0.3989, 0.8684], ["O", 0.5422, 0.1266, 0.8668], ["Ga", 0.451, 0.9852, 0.8519], ["O", 0.883, 0.5448, 0.0444], ["O", 0.8718, 0.503, 0.8149], ["Sc", 0.3519, 0.3122, 0.4515], ["O", 0.2217, 0.9658, 0.5516], ["Ga", 0.423, 0.205, 0.9696], ["Sc", 0.1982, 0.2672, 0.1634], ["Sc", 0.9673, 0.3506, 0.3041], ["Sc", 0.8034, 0.2422, 0.5404], ["Sc", 0.5603, 0.5149, 0.348], ["O", 0.5999, 0.4471, 0.7368], ["O", 0.9828, 0.1678, 0.9296], ["Sc", 0.2084, 0.0802, 0.398], ["O", 0.1542, 0.4858, 0.7186], ["O", 0.4976, 0.6669, 0.2517], ["O", 0.0204, 0.446, 0.4629], ["O", 0.7556, 0.7336, 0.1654], ["O", 0.6156, 0.0527, 0.3899], ["O", 0.0312, 0.7168, 0.9125], ["O", 0.1714, 0.2329, 0.7826], ["Sc", 0.4006, 0.8089, 0.3145], ["O", 0.7707, 0.8217, 0.4151], ["O", 0.6515, 0.4779, 0.191], ["O", 0.7824, 0.2872, 0.852], ["O", 0.4251, 0.991, 0.6867], ["Sc", 0.3378, 0.7095, 0.9265], ["Sc", 0.1054, 0.3595, 0.5981], ["Sc", 0.7692, 0.1731, 0.1915], ["O", 0.4339, 0.0946, 0.0965], ["Sc", 0.2943, 0.1385, 0.6656], ["O", 0.5168, 0.3907, 0.4738], ["O", 0.7556, 0.0823, 0.0289], ["O", 0.5534, 0.8932, 0.2149], ["O", 0.309, 0.2152, 0.2925], ["Sc", 0.1508, 0.5815, 0.4014], ["O", 0.2815, 0.8504, 0.0456], ["Sc", 0.3476, 0.5759, 0.1713], ["Sc", 0.8354, 0.9318, 0.6582], ["O", 0.3904, 0.2898, 0.6628], ["O", 0.297, 0.3089, 0.0111], ["O", 0.23, 0.7087, 0.539], ["O", 0.8024, 0.8406, 0.8561], ["Sc", 0.9213, 0.8214, 0.2673], ["Ga", 0.7009, 0.1488, 0.8878], ["O", 0.8379, 0.2326, 0.365], ["Sc", 0.3563, 0.8352, 0.6128], ["Sc", 0.8548, 0.6595, 0.8976], ["Ga", 0.0949, 0.8165, 0.7925], ["O", 0.171, 0.1024, 0.0808], ["O", 0.0454, 0.9407, 0.3679], ["O", 0.2544, 0.7697, 0.7703], ["Sc", 0.0679, 0.5469, 0.0979], ["Sc", 0.5553, 0.0452, 0.5568], ["O", 0.8174, 0.0643, 0.7833], ["Sc", 0.8911, 0.9791, 0.9554], ["O", 0.2623, 0.4685, 0.5032], ["O", 0.6582, 0.9027, 0.643], ["O", 0.8798, 0.3066, 0.1387], ["Sc", 0.0927, 0.8346, 0.5103], ["Ga", 0.7537, 0.5034, 0.7015], ["O", 0.5033, 0.842, 0.9134], ["O", 0.8732, 0.0579, 0.5328], ["Ga", 0.1451, 0.1139, 0.9116], ["O", 0.9972, 0.8394, 0.662], ["O", 0.0018, 0.6944, 0.4312], ["O", 0.3161, 0.9714, 0.2787], ["Sc", 0.6321, 0.7733, 0.7888], ["Ga", 0.5461, 0.3336, 0.6288], ["Sc", 0.4713, 0.1013, 0.2853], ["Ga", 0.7865, 0.5706, 0.1761], ["Ga", 0.5425, 0.3595, 0.149], ["Ga", 0.918, 0.2005, 0.7829], ["O", 0.6795, 0.6032, 0.4358], ["O", 0.1993, 0.2198, 0.5263], ["O", 0.2228, 0.6149, 0.0363], ["Sc", 0.5313, 0.5057, 0.8958], ["Ga", 0.2989, 0.0003, 0.1107], ["O", 0.6628, 0.6399, 0.9133], ["O", 0.7891, 0.4255, 0.5606], ["Sc", 0.5866, 0.7492, 0.0996], ["O", 0.642, 0.198, 0.614], ["O", 0.0793, 0.9544, 0.8867], ["O", 0.8254, 0.0068, 0.2635], ["O", 0.4872, 0.7135, 0.6723], ["Ga", 0.9369, 0.0757, 0.3766], ["Sc", 0.2937, 0.5754, 0.6576], ["O", 0.5335, 0.3433, 0.9856], ["O", 0.2687, 0.6761, 0.2968], ["O", 0.4092, 0.1262, 0.4739], ["Sc", 0.8983, 0.3731, 0.9687], ["O", 0.0739, 0.4073, 0.9764], ["O", 0.955, 0.2657, 0.6427], ["Sc", 0.0994, 0.8101, 0.0553], ["Sc", 0.8634, 0.5691, 0.4644], ["O", 0.4624, 0.6241, 0.0309], ["O", 0.8787, 0.5136, 0.2968], ["O", 0.4194, 0.4263, 0.242], ["O", 0.3613, 0.5332, 0.8312], ["O", 0.5976, 0.2231, 0.2186]]}, "structure_after_r2scan": {"lattice_angstrom": [[11.35, -0.277, -0.061], [-0.277, 10.917, -0.001], [-0.061, -0.001, 10.87]], "sites_fractional": [["O", 0.0568, 0.1821, 0.2908], ["O", 0.0565, 0.7081, 0.193], ["O", 0.1163, 0.4534, 0.2405], ["Sc", 0.5934, 0.7358, 0.5424], ["O", 0.4629, 0.8681, 0.4631], ["Ga", 0.6745, 0.9298, 0.3288], ["O", 0.9588, 0.9107, 0.1048], ["O", 0.7139, 0.7347, 0.6762], ["O", 0.3401, 0.0444, 0.9013], ["Sc", 0.2363, 0.4303, 0.8962], ["O", 0.5604, 0.1317, 0.8694], ["Ga", 0.4822, 0.9867, 0.8176], ["O", 0.8915, 0.5204, 0.0347], ["O", 0.874, 0.5557, 0.7643], ["Sc", 0.3343, 0.3404, 0.4188], ["O", 0.2149, 0.9754, 0.5279], ["Ga", 0.4234, 0.2085, 0.929], ["Sc", 0.1632, 0.2484, 0.1406], ["Sc", 0.9674, 0.3542, 0.3151], ["Sc", 0.807, 0.2236, 0.5578], ["Sc", 0.5807, 0.4978, 0.3606], ["O", 0.6027, 0.4437, 0.7414], ["O", 0.0054, 0.1646, 0.922], ["Sc", 0.2032, 0.0791, 0.3661], ["O", 0.1673, 0.463, 0.7338], ["O", 0.5023, 0.6497, 0.2889], ["O", 0.0134, 0.4682, 0.4687], ["O", 0.7856, 0.7096, 0.185], ["O", 0.607, 0.0737, 0.3641], ["O", 0.0444, 0.7052, 0.9379], ["O", 0.151, 0.13, 0.7407], ["Sc", 0.4096, 0.8183, 0.296], ["O", 0.6969, 0.8902, 0.4915], ["O", 0.6416, 0.5046, 0.1657], ["O", 0.7869, 0.3103, 0.8467], ["O", 0.4101, 0.9977, 0.666], ["Sc", 0.3454, 0.7201, 0.9301], ["Sc", 0.1085, 0.3722, 0.5866], ["Sc", 0.7588, 0.1693, 0.204], ["O", 0.4467, 0.137, 0.0959], ["Sc", 0.2952, 0.1353, 0.6295], ["O", 0.4939, 0.4008, 0.4948], ["O", 0.7761, 0.1108, 0.0178], ["O", 0.5744, 0.8638, 0.2096], ["O", 0.286, 0.2268, 0.2689], ["Sc", 0.1343, 0.606, 0.3855], ["O", 0.2961, 0.8389, 0.0666], ["Sc", 0.3534, 0.5701, 0.1845], ["Sc", 0.8118, 0.9101, 0.6524], ["O", 0.3978, 0.2628, 0.7308], ["O", 0.265, 0.2598, 0.9639], ["O", 0.1886, 0.7216, 0.5335], ["O", 0.8191, 0.8471, 0.8763], ["Sc", 0.9259, 0.8111, 0.2582], ["Ga", 0.7194, 0.1518, 0.8593], ["O", 0.8457, 0.215, 0.3792], ["Sc", 0.3307, 0.8432, 0.5905], ["Sc", 0.8623, 0.6594, 0.9035], ["Ga", 0.0906, 0.8012, 0.8], ["O", 0.1788, 0.0647, 0.0877], ["O", 0.0522, 0.9458, 0.349], ["O", 0.2443, 0.762, 0.7681], ["Sc", 0.074, 0.5569, 0.0838], ["Sc", 0.5538, 0.0347, 0.5453], ["O", 0.838, 0.0717, 0.7656], ["Sc", 0.9038, 0.9938, 0.9594], ["O", 0.2482, 0.4852, 0.4933], ["O", 0.6294, 0.9518, 0.7163], ["O", 0.8804, 0.299, 0.1529], ["Sc", 0.0653, 0.8541, 0.5154], ["Ga", 0.7653, 0.4358, 0.7312], ["O", 0.4879, 0.8343, 0.8906], ["O", 0.9112, 0.0321, 0.539], ["Ga", 0.1748, 0.0981, 0.9097], ["O", 0.9839, 0.8331, 0.6781], ["O", 0.9637, 0.7149, 0.4257], ["O", 0.3406, 0.9884, 0.2684], ["Sc", 0.6523, 0.7994, 0.8289], ["Ga", 0.5294, 0.3205, 0.6417], ["Sc", 0.4648, 0.1421, 0.2844], ["Ga", 0.8028, 0.5413, 0.1715], ["Ga", 0.5383, 0.3678, 0.1353], ["Ga", 0.9908, 0.1481, 0.7449], ["O", 0.6838, 0.6126, 0.4529], ["O", 0.1988, 0.237, 0.5056], ["O", 0.2423, 0.5731, 0.0275], ["Sc", 0.5335, 0.5238, 0.8894], ["Ga", 0.3348, 0.0075, 0.0869], ["O", 0.6735, 0.6459, 0.9379], ["O", 0.7822, 0.4036, 0.5662], ["Sc", 0.609, 0.6987, 0.1341], ["O", 0.6351, 0.1957, 0.6136], ["O", 0.085, 0.9406, 0.8984], ["O", 0.8196, 0.9875, 0.2724], ["O", 0.4338, 0.6932, 0.6212], ["Ga", 0.9402, 0.0693, 0.3725], ["Sc", 0.2858, 0.591, 0.6531], ["O", 0.4939, 0.3653, 0.9766], ["O", 0.2773, 0.6842, 0.2942], ["O", 0.4083, 0.1584, 0.4683], ["Sc", 0.9184, 0.3232, 0.9792], ["O", 0.0854, 0.3869, 0.0014], ["O", 0.963, 0.2743, 0.645], ["Sc", 0.1112, 0.8464, 0.0679], ["Sc", 0.854, 0.5631, 0.4863], ["O", 0.4631, 0.6291, 0.0446], ["O", 0.8405, 0.4816, 0.3192], ["O", 0.4265, 0.4169, 0.2512], ["O", 0.3723, 0.5535, 0.8247], ["O", 0.6143, 0.2626, 0.2293]]}, "run_times": ["r²SCAN and HSE06 on the channel's crystal in our DFT code (8 atoms): 279 s on 16 vCPUs (AMD EPYC).", "melt and quench of the insulator on the channel with PET-MAD, 10 runs (250 atoms): 1,109 to 1,660 s each on 16 vCPUs (AMD EPYC).", "r²SCAN relaxation of the stack in our DFT code, 10 runs (250 atoms): 222 to 806 s each on 16 vCPUs (AMD EPYC, Intel Xeon).", "melt, quench and vibrations of the glass with PET-MAD, on its energy's gradient, 6 runs (110 atoms): 4,168 to 4,472 s each on 4 vCPUs (AMD EPYC).", "r²SCAN relaxation of the glass in our DFT code, 6 runs (110 atoms): 102 to 1,292 s each on 16 vCPUs (AMD EPYC, Intel Xeon).", "levels of the glass in our DFT code, once with HSE06 and twice with dielectric-dependent PBE0, 6 runs (110 atoms): 238 to 646 s each on 16 vCPUs (AMD EPYC, Intel Xeon)."]}